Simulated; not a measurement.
{"formula": "La5Ru2In", "space_group": "I4/mcm", "property": "Mössbauer parameters", "of": {"nucleus": "99Ru"}, "method": {"name": "r²SCAN", "program": "dft", "known_error": "In our tests its isomer shifts missed 11 measured ones by 0.06 mm/s on average, of a range of 1.9."}, "notes": ["The parameters are for atoms at rest. Velocities are for the γ ray of 89.4 keV. The coupling is eQVzz, for the excited level's tabulated quadrupole moment Q of +231 mb (Stone, IAEA, INDC(NDS)-0833, 2021).", "The isomer shift is against Ru metal, from the density at the nucleus by a straight line that is fitted to the measured shifts of 11 sites. Four of those are complex ions, which we calculated in salts of our own choice. We haven't compared this nucleus's calculated couplings with measured ones.", "Spin–orbit coupling is left out, which can move the gradients at and beside In. In our tests it moved some heavy elements' by next to nothing, and Bi's in Bi₂Se₃ by over half.", "Where the asymmetry is near 1, the signs and Vzz's axis say little."], "caution": "Some of these results are doubtful; see the notes after them.", "values": {"sites": {"Ru": {"isomer_shift_mm_per_s": 0.21, "quadrupole_coupling_mm_per_s": -0.17, "Vzz_1e21_V_per_m2": -2.18, "asymmetry": 0.89, "Vzz_axis": "at right angles to c"}}}, "structure": {"cell": {"a": 7.992, "c": 14.648}, "sites": [["La", "4c", 0, 0, 0], ["La", "16l", 0.1656, 0.6656, 0.1274], ["Ru", "8h", 0.3569, 0.8569, 0], ["In", "4a", 0, 0, 0.25]], "relaxed_in": "r²SCAN", "starting_structure": "a calculated one from the Alexandria database"}, "ground_state": {"method": "r²SCAN", "program": "dft", "energy_above_hull_meV_per_atom": 38, "magnetic_order": "none"}, "notes_on_the_results": {"notes": ["At Ru, a coarser mesh of k-points changes the quadrupole coupling by 0.01 mm/s.", "By Löwdin's projections, Ru's d orbitals hold 7.53 electrons, and dxy + dx²−y² − (dxz + dyz)/2 − dz² is +0.07, with z along the axis of Vzz. These counts move charge from anions to cations, so they compare only between sites with like neighbours, and to about 0.03 electron. A positive imbalance makes Vzz more positive, but uneven p orbitals, which aren't counted, often outweigh it."]}, "run_times": {"this_property": ["r²SCAN single point with electric field gradients (16 atoms, 432 k-points): 21 s on 16 vCPUs (AMD EPYC).", "r²SCAN single point with electric field gradients (16 atoms, 200 k-points): 43 s on 4 vCPUs (AMD EPYC).", "r²SCAN single point (16 atoms, 200 k-points): 59 s on 4 vCPUs (AMD EPYC).", "Together these used 12 vCPU-minutes."]}}